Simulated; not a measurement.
{"formula": "Pd2P", "space_group": "Pnma", "property": "optical response and colour of a metal", "method": {"name": "r²SCAN", "program": "dft", "known_error": "In our tests on 21 metals, its reflectance near 633 nm missed the measured one by 4 percentage points in the median, but by 19 to 28 in copper, TiN and AuAl₂, and in an earlier test by 38 in VN."}, "notes": ["The spectrum is that of independent particles, without local fields or spin–orbit coupling. The free electrons' damping isn't calculated, but taken as 0.1 eV. The transitions between bands are smeared by 0.1 eV, and their lifetimes, which would smooth peaks and dips, are left out.", "A reflectance is a flat surface's at normal incidence, and the colour is that of its mirror reflection in daylight. They and ε are means over polarisations. The film is free-standing and has that mean ε, and the sunlight is AM1.5G. The sphere is far smaller than the wavelength, and a value for a range is a mean over photon energy.", "The lowest plasmon is taken as the first energy at which ε₁ rises through zero with an ε₂ under 2, or under 5 if that zero is sharp. The strongest peak of energy loss can lie far higher. Over 8 eV ε₁ often grazes zero, so the plasmon can be many eV wide, and another zero could have counted. Its energy hasn't been tested against measurement."], "values": {"unscreened_plasma_energy_of_free_electrons_eV": 3.96, "least_unscreened_plasma_energy_over_polarisations_eV": 3.83, "polarisation_of_plasmon_and_onset": "none, as they are those of the mean ε", "lowest_plasmon_eV": 18.61, "interband_onset_eV": null, "reflectance_percent": {"450 nm": 46, "550 nm": 53, "633 nm": 57, "650 nm": 58}, "permittivity_at_633_nm": {"ε1": -3.2, "ε2": 20}, "interband_ε2": {"0.5 eV": 64, "0.75 eV": 40, "1 eV": 29, "1.25 eV": 24, "1.5 eV": 22, "2 eV": 19, "3 eV": 10, "5 eV": 7.0}, "plasmonic_quality_−ε1/ε2_at_633_nm": 0.16, "colour_CIELAB": {"L*": 78, "a*": 1, "b*": 8, "C*": 8}, "sunlight_absorbed_by_an_opaque_piece_percent": 43, "daylight_through_a_10_nm_film_percent": 27, "width_of_hyperbolic_range_eV": 0.0, "absorption_of_a_small_sphere_in_water_um2_per_um3": {"400 to 700 nm": 19, "700 to 1350 nm": 5.5}, "mean_interband_ε2_from_800_to_2500_nm": 34}, "structure": {"cell": {"a": 6.29, "b": 3.519, "c": 7.913}, "sites": [["Pd", "4c", 0.0112, 0.25, 0.1402], ["Pd", "4c", 0.13, 0.25, 0.5996], ["P", "4c", 0.25, 0.25, 0.8883]], "relaxed_in": "r²SCAN", "starting_structure": "a calculated one from the Alexandria database"}, "ground_state": {"method": "r²SCAN", "program": "dft", "energy_above_hull_meV_per_atom": 66, "magnetic_order": "none"}, "notes_on_the_results": {"notes": ["The free electrons' plasma energy is 3.96 eV (4.0 along a, 3.8 along b and 4.1 along c). The mean ε₁ first rises through zero at 1.42 eV, but with an ε₂ of 22 that is too damped to count as a plasmon. The lowest zero that is sharp, or has little loss, is the plasmon at 18.61 eV.", "The mean ε₂ of the transitions between bands is already over 1 at 0.3 eV, the lowest energy that is looked at, so no onset is given. A clear window, in which it stays under 1 just above the plasmon, is looked for only where the plasmon lies under 5 eV.", "At 633 nm, depending on the polarisation, it reflects 59% along a, 57% along b and 56% along c, a contrast of 3 points.", "The absorption of a small sphere of it in water has no strong, clear peak between 0.5 and 5 eV, but rises to 64 μm² per μm³ by 5 eV. The sphere's plasmon needs ε₁ near −3.5 and a small ε₂.", "From 3.27 eV to 5.43 eV, ε₁ is negative for one polarisation and positive for another, and that is the widest of several such stretches. But to count as hyperbolic it has to be larger in size than ε₂ in both, and no such range is 0.05 eV wide. Within that stretch it comes nearest at 4.68 eV, where ε is 0.69 + 8.3i along a, −0.86 + 8.4i along b and −1.7 + 8.4i along c."]}, "run_times": {"this_property": ["r²SCAN single point with independent-particle optics (12 atoms, 320 k-points, 160-point k-mesh for the optics, 178 bands, k·p interpolation between the k-points): 1.9 min on 4 vCPUs (Intel Xeon)."]}}